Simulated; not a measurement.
{"formula": "Rb4CrSe4", "space_group": "P4_2/nmc", "property": "relaxed structure and formation energy", "method": {"name": "r²SCAN+rVV10", "program": "dft"}, "notes": ["A learned potential took the relaxation's first steps, and DFT finished it. No distortion of lower symmetry was looked for, except any that an order of spins or orbitals brings, so the crystal may be unstable against one.", "The hull is built from a list of measured and predicted phases of these elements, in the same method. Most of those were relaxed by a learned potential and then loosely by DFT, which in a few left the potential's cell as it was.", "In our tests the cohesive energies of 22 transition metals missed by 0.4 eV per atom on average, and a compound carries its elements' errors in proportion.", "The formation energy is relative to bcc Rb, antiferromagnetic bcc Cr and trigonal Se.", "Our list of phases has no other structure of this formula, so none was compared.", "Without a U, the gap in r²SCAN+rVV10 of a compound with moments on an open d shell can be several times too narrow.", "r²SCAN+rVV10 can choose the wrong magnetic order, or give one to a crystal that really has none."], "caution": "Some of these results are doubtful; see the notes after them.", "structure": {"origin_choice": 2, "cell": {"a": 9.429, "c": 7.146}, "sites": [["Rb", "8g", 0.25, 0.0277, 0.5953], ["Cr", "2a", 0.75, 0.25, 0.75], ["Se", "8g", 0.25, 0.5438, 0.0712]], "relaxed_in": "r²SCAN+rVV10", "before_relaxation": {"source": "a calculated one from the Alexandria database", "space_group": "P4_2/nmc", "origin_choice": 2, "cell": {"a": 9.592, "c": 7.315}, "sites": [["Rb", "8g", 0.25, 0.0254, 0.5951], ["Cr", "2a", 0.75, 0.25, 0.75], ["Se", "8g", 0.25, 0.5461, 0.073]]}}, "values": {"formation_energy_eV_per_atom": -1.162, "energy_above_hull_meV_per_atom": 3, "cohesive_energy_eV_per_atom": 3.15, "band_gap_eV": 0.98, "gap_is_direct": false, "least_direct_gap_eV": 1.1, "density_g_per_cm3": 3.71, "volume_Å3_per_atom": 35.3, "magnetic_order": "ferromagnetic", "kind_of_order_is_decided_in_this_method": false, "net_moment_μB_per_formula_unit": 2.0, "dimensions_of_bonding": 3, "is_polar": false, "nearest_neighbours_Å": {"Cr–Se": 2.33, "Rb–Se": 3.47}, "neighbours": {"Rb": "6 Se (3 at 3.47, 2 at 3.48 and 1 at 3.81 Å) and 1 Cr at 3.60 Å", "Cr": "4 Se at 2.33 Å [CrSe₄ tetrahedron]", "Se": "1 Cr at 2.33 Å and 6 Rb (3 at 3.47, 2 at 3.48 and 1 at 3.81 Å)"}, "lowest_mixture_of_other_formulas": [{"formula": "Rb5Se3", "space_group": "I4/m", "share_of_atoms": 0.444, "formation_energy_eV_per_atom": -1.237, "structure_is_by_analogy": true}, {"formula": "RbCrSe2", "space_group": "R-3m", "share_of_atoms": 0.444, "formation_energy_eV_per_atom": -1.104, "structure_is_by_analogy": true}, {"formula": "Rb2Se2", "space_group": "Pbam", "share_of_atoms": 0.111, "formation_energy_eV_per_atom": -1.117, "structure_is_by_analogy": true}], "energy_above_that_mixture_meV_per_atom": 3}, "notes_on_the_results": {"notes": ["The relaxed crystal is itself among the listed phases, one from Alexandria.", "The magnetic order is undecided, since the lowest states are too close to rank with confidence. The spins lie 7.1 Å or more apart and hardly couple, so they would be paramagnetic at all but the lowest temperatures.", "The gap depends on the order: in r²SCAN+rVV10 and on the same k-points, another state, with opposed spins and no net moment, has a gap that is 0.15 eV wider.", "The band gap is indirect, from Γ to a point near k = (0.44, 0, 0.47). Both edges of the gap belong to the majority spin. The least direct gap within one spin lies at Γ. Here k is in the reciprocal axes of the conventional cell."], "on_the_method": {"known_error": "On compounds with a large volume per atom in our tests, it missed measured formation enthalpies by 0.06 eV per atom and volumes by 1.7% on average. Its competing phases and elements may have used any of our builds. Put on one zero, their energies agreed within 0.13 meV per atom in nine of ten, but about one magnetic run in fifty ended in another state."}}, "run_times": {"relaxation_and_ground_state": ["The learned potential PET-OMat, first guess at the structure, which DFT may not use (18 atoms): 12 s on 4 vCPUs (AMD EPYC).", "r²SCAN+rVV10 single point, 5 runs (18 atoms): from 25 s (3×3×3 k-mesh, light settings) to 51 s (3×3×3 k-mesh, spin-polarised, light settings) on 4 vCPUs (Intel Xeon), summing to 3.2 min.", "r²SCAN+rVV10 single point, 2 runs (36 atoms, 8 k-points, spin-polarised, light settings): 15 to 36 s each on 16 vCPUs (Intel Xeon).", "r²SCAN+rVV10 relaxation, 4 runs (spin-polarised): from 19 s (18 atoms, 64 k-points, 2 steps) to 54 s (36 atoms, 32 k-points, 2 steps) on 16 vCPUs, summing to 2.2 min.", "r²SCAN+rVV10 single point with band energies, 3 runs (18 atoms, 64 k-points, spin-polarised): from 22 s (bands at 7 k-points) to 52 s (bands at 43 k-points) on 16 vCPUs (Intel Xeon), summing to 1.7 min.", "Together these used 90 vCPU-minutes."]}}